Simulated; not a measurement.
{"formula": "Ba2FeInO6", "space_group": "P4/mmm", "property": "optical response and colour of a metal", "method": {"name": "r²SCAN+U (U = 2.5 eV on Fe)", "program": "dft", "known_error": "In our tests on 21 metals, its reflectance near 633 nm missed the measured one by 4 percentage points in the median, but by 19 to 28 in copper, TiN and AuAl₂, and in an earlier test by 38 in VN."}, "notes": ["The spectrum is that of independent particles, without local fields or spin–orbit coupling. The free electrons' damping isn't calculated, but taken as 0.1 eV. The transitions between bands are smeared by 0.1 eV, and their lifetimes, which would smooth peaks and dips, are left out.", "A reflectance is a flat surface's at normal incidence, and the colour is that of its mirror reflection in daylight. They and ε are means over polarisations. The film is free-standing and has that mean ε, and the sunlight is AM1.5G. The sphere is far smaller than the wavelength, and a value for a range is a mean over photon energy. The dip is the lowest clear local minimum from 390 to 750 nm, and its place is only rough.", "These are the figures of the magnetic order that is given, and can change much with that order. The plasma energy and colour can be far off if the moments are false.", "The lowest plasmon is taken as the first energy at which ε₁ rises through zero with an ε₂ under 2, or under 5 if that zero is sharp.", "The remaining notes are on the crystal's structure and ground state.", "r²SCAN+U can choose the wrong magnetic order, or give one to a crystal that really has none."], "caution": "The crystal's structure or ground state is in some doubt; see the notes after the results.", "values": {"unscreened_plasma_energy_of_free_electrons_eV": 2.59, "least_unscreened_plasma_energy_over_polarisations_eV": 0.95, "polarisation_of_plasmon_and_onset": "across c", "lowest_plasmon_eV": null, "interband_onset_eV": null, "reflectance_percent": {"450 nm": 24, "550 nm": 19, "633 nm": 19, "650 nm": 18}, "permittivity_at_633_nm": {"ε1": 4.1, "ε2": 3.5}, "dip_in_reflectance": {"wavelength_nm": 700, "reflectance_percent": 16}, "interband_ε2": {"0.5 eV": 12, "0.75 eV": 6.0, "1 eV": 4.3, "1.25 eV": 3.0, "1.5 eV": 2.5, "2 eV": 3.6, "3 eV": 5.9, "5 eV": 0.65}, "colour_CIELAB": {"L*": 52, "a*": 4, "b*": -9, "C*": 10}, "sunlight_absorbed_by_an_opaque_piece_percent": 68, "daylight_through_a_10_nm_film_percent": 66, "width_of_hyperbolic_range_eV": 0.82, "absorption_of_a_small_sphere_in_water_um2_per_um3": {"400 to 700 nm": 18, "700 to 1350 nm": 18}, "mean_interband_ε2_from_800_to_2500_nm": 5.1}, "structure": {"cell": {"a": 4.101, "c": 8.17}, "sites": [["Ba", "2g", 0, 0, 0.2425], ["Fe", "1c", 0.5, 0.5, 0], ["In", "1d", 0.5, 0.5, 0.5], ["O", "2e", 0, 0.5, 0.5], ["O", "2f", 0, 0.5, 0], ["O", "2h", 0.5, 0.5, 0.2224]], "relaxed_in": "r²SCAN+U (U = 2.5 eV on Fe)", "starting_structure": "a calculated one from the Alexandria database"}, "ground_state": {"method": "r²SCAN+U", "program": "dft", "energy_above_hull_meV_per_atom": 72, "magnetic_order": "ferromagnetic", "kind_of_order_is_decided_in_this_method": false}, "notes_on_the_results": {"notes": ["The free electrons' plasma energy is 2.59 eV (3.1 across c and 0.9 along c). The plasmon is given for light polarised across c, where the crystal conducts best. That polarisation's ε₁ first rises through zero at 1.58 eV, but with an ε₂ of 2.1 that is too damped to count as a plasmon. With such a loss a zero counts only if its width is under a fifth of its energy, and this one's width is 0.41 eV. That polarisation has no plasmon up to 24 eV.", "Up to 8 eV, the mean ε₂ of the transitions between bands has local peaks of 5.9 at 3.0 eV and 2.5 at 5.6 eV. For light polarised across c, the ε₂ of the transitions between bands is already over 1 at 0.3 eV, the lowest energy that is looked at, so no onset is given. But it falls under 1 higher up. Counting only energies below 5 eV, it stays there longest from 3.73 eV, and that stretch ends at 5.23 eV.", "At 633 nm, depending on the polarisation, it reflects 16% across c and 24% along c, a contrast of 8 points.", "Between 0.5 and 5 eV, a small sphere of it in water absorbs with its most prominent peak at 3.14 eV, where its cross-section for each volume is 43 μm² per μm³ and ε is −0.41 + 3.4i for the polarisation that absorbs most. The sphere's plasmon needs ε₁ near −3.5 and a small ε₂.", "From 0.40 eV to 1.22 eV the crystal is hyperbolic: ε₁ is negative for one polarisation and positive for another, and in both larger in size than ε₂. The loss matters least at 0.80 eV, where ε is −13 + 8.2i across c and 6.4 + 3.9i along c. Its lower end is set by the positive ε₁, and just beyond it ε is 4.9 + 4.9i along c. Its upper end is set by the negative ε₁, and just beyond it ε is −3.5 + 3.6i across c.", "The remaining notes are on the crystal's structure and ground state.", "The magnetic order is undecided, since the lowest states are too close to rank with confidence.", "The crystal comes out as a metal with its U, which suits insulators: a U favours moments, and an order of charges or orbitals that would open a gap can be missed."]}, "run_times": {"this_property": ["r²SCAN+U single point with independent-particle optics (10 atoms, 648 k-points, 324-point k-mesh for the optics, 105 bands, k·p interpolation between the k-points, spin-polarised): 98 s on 4 vCPUs (AMD EPYC)."]}}